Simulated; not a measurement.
{"formula": "Sr2RhSnO6", "space_group": "P2_1/c", "property": "magnetic ordering temperature, exchange couplings and magnons", "method": {"name": "r²SCAN fit to collinear orders' energies, with a classical Monte Carlo", "program": "The DFT code and UppASD 6.0.2", "known_error": "On insulators in our tests, it came within a quarter of the measured ordering temperature for 8 of 17, and was mostly too high."}, "notes": ["These values belong to the calculated collinear order, which may well not be the real one, and another order would have others.", "The couplings are from the energies of collinear orders, with the relaxed crystal held. 17 runs were made, in cells of up to 40 atoms. The k-meshes have 36 to 72 points.", "The magnons are from linear spin-wave theory without anisotropy.", "The Curie–Weiss temperature is much rougher than an ordering temperature, and can have the wrong sign where couplings compete.", "A coupling's neighbours are the number of such pairs that an atom of its first site has, on average.", "With the same couplings, quantum spins S would have mean-field and Curie–Weiss temperatures (S + 1)/S times as large as these classical ones.", "The values leave out spin–orbit coupling.", "The remaining notes are on the crystal's structure and ground state.", "The magnetic orders were compared without spin–orbit coupling, which is strong on Rh, and can change which is lowest.", "r²SCAN can choose the wrong magnetic order, or give one to a crystal that really has none."], "caution": "Some of these results are doubtful; see the notes after them.", "structure": {"cell": {"a": 5.66, "b": 5.637, "c": 9.79, "beta": 125.53}, "sites": [["Sr", "4e", 0.2453, 0.0278, 0.7499], ["Rh", "2a", 0, 0, 0], ["Sn", "2d", 0.5, 0, 0.5], ["O", "4e", 0.1787, 0.2189, 0.4692], ["O", "4e", 0.2484, 0.7153, 0.4642], ["O", "4e", 0.3097, 0.0087, 0.2461]], "relaxed_in": "r²SCAN", "starting_structure": "a calculated one from the Alexandria database"}, "values": {"neel_temperature_K": 21, "mean_field_temperature_K": 30, "curie_weiss_temperature_K": 22, "model_keeps_the_order": true, "magnon_bandwidth_meV": 22, "fastest_magnon_speed_km_per_s": 4.2, "slowest_magnon_speed_km_per_s": 1.4, "mean_spins_with_what_they_induce_μB": {"Rh": 1.0}, "chief_couplings": [{"pair": "Rh–Rh", "distance_Å": 5.64, "neighbours": 2, "spins": "parallel", "J_meV": 1.16}, {"pair": "Rh–Rh", "distance_Å": 5.64, "neighbours": 4, "spins": "parallel", "J_meV": 1.09}, {"pair": "Rh–Rh", "distance_Å": 5.64, "neighbours": 4, "spins": "opposed", "J_meV": 0.62}, {"pair": "Rh–Rh", "distance_Å": 7.97, "neighbours": 2, "spins": "opposed", "J_meV": -0.83}, {"pair": "Rh–Rh", "distance_Å": 7.99, "neighbours": 2, "spins": "opposed", "J_meV": -0.91}]}, "ground_state": {"method": "r²SCAN", "program": "dft", "energy_above_hull_meV_per_atom": 43, "magnetic_order": "antiferromagnetic"}, "notes_on_the_results": {"notes": ["They are fitted to E = −Σ J e·e over pairs of unit vectors, so a positive J favours parallel spins. There are 6 couplings, out to 8.0 Å, which take in those of longer bonds. Of the couplings, 1 is too small to tell from none, and taken as none. The fit has no separate term for one bond within that reach, at 7.99 Å, so its coupling is either missing or taken in by others. The fit misses the energies by 0.28 meV per spin, where those energies span 7.9 meV per spin. So large a misfit could hide weak couplings that matter, so the results are rough.", "All of one atom's couplings add up to: Rh +7.67 meV. In such a sum each counts as positive where it favours this order. In the model, parallel spins lie 0.99 meV per spin above this order, with the structure held.", "In the model this order is stable against every small turn, so no spiral, canting or other order lies lower.", "The remaining notes are on the crystal's structure and ground state.", "The ground state's band edges weren't searched for again with spin–orbit coupling, so its gap with that may be too wide.", "Without a U, the gap in r²SCAN of a compound with moments on an open d shell can be several times too narrow."]}, "run_times": {"this_property": ["r²SCAN single point, 17 runs (spin-polarised): from 15 s to 35 s (both of those: 40 atoms, 36 k-points) on 16 vCPUs (AMD EPYC), summing to 6.3 min.", "UppASD, classical Heisenberg Monte Carlo temperature scan with the model's ground state and spin waves (4 spins and 28 couplings per cell, supercells of some thousands of spins): 19 s on 16 vCPUs (Intel Xeon).", "Together these used 1.8 vCPU-hours."]}}